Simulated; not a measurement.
{"formula": "Ba2FeAs2", "space_group": "Ibam", "property": "magnetic ground state among collinear orders", "method": {"name": "r²SCAN+rVV10", "program": "dft", "known_error": "On metals of V to Ni other than oxides and halides in our tests, it told rightly whether a magnet has a net moment or is an antiferromagnet in 82 of 96, made strong magnets' net moments 14% too large on average, and gave moments to 13 of 22 that have no magnetic order. Its competing phases and elements may have used any of our builds. Put on one zero, their energies agreed within 0.13 meV per atom in nine of ten, but about one magnetic run in fifty ended in another state."}, "notes": ["The moments are spins alone, and a site's is that within a sphere whose radius is about 0.4 of its atom's shortest bond.", "r²SCAN puts the magnetic metals Cr, Fe and Co too low in energy beside many of their compounds, so one that has been made can seem unstable, most of all where that element is among its competing phases.", "Plain r²SCAN's moments in the antiferromagnetic metals that we tested were about right where the measured ones are large, but 1 to 2 μB too high where those are about 2 μB or less. Plain r²SCAN also gives moments, small or large, to many metals that have no magnetic order."], "caution": "Some of these results are doubtful; see the notes after them.", "structure": {"cell": {"a": 6.939, "b": 13.45, "c": 6.353}, "sites": [["Ba", "8j", 0.1885, 0.3583, 0], ["Fe", "4a", 0, 0, 0.25], ["As", "8j", 0.1972, 0.1047, 0]], "relaxed_in": "r²SCAN+rVV10", "starting_structure": "a calculated one from the Open Quantum Materials Database"}, "values": {"magnetic_order": "antiferromagnetic", "kind_of_order_is_decided_in_this_method": false, "net_moment_μB_per_formula_unit": 0.0, "site_moments_μB": {"Fe": [3.2, -3.2], "As": [0.08, -0.08]}, "list_of_orders": [{"order": "the ground state's order (spins opposed in none of the Fe–Fe pairs at 3.18 Å, none at 6.94 Å and all at 7.57 Å)", "energy_meV_per_magnetic_atom": -2.5}, {"order": "parallel spins", "energy_meV_per_magnetic_atom": 0}, {"order": "spins opposed in none of the Fe–Fe pairs at 3.18 Å, all at 6.94 Å and half at 7.57 Å", "energy_meV_per_magnetic_atom": 0.2}, {"order": "spins opposed in half of the Fe–Fe pairs at 3.18 Å, none at 6.94 Å and half at 7.57 Å", "energy_meV_per_magnetic_atom": 113}, {"order": "spins opposed in all of the Fe–Fe pairs at 3.18 Å, none at 6.94 Å and none at 7.57 Å", "energy_meV_per_magnetic_atom": 210}]}, "ground_state": {"method": "r²SCAN+rVV10", "program": "dft", "energy_above_hull_meV_per_atom": 61}, "notes_on_the_results": {"notes": ["By their coarse meshes of k-points, the list's energies can be several meV off.", "The magnetic order is undecided, since the lowest states are too close to rank with confidence. One of them has a net moment of 4.0 μB per formula unit, and the values are for another. Spins are parallel out to 6.94 Å, and opposed in all of the Fe–Fe pairs at 7.57 Å and in none at 7.63 Å. The spins form alternating (010) layers, 6.7 Å apart.", "This is the lowest state found from ten collinear starts. The list's distances and energies, per Fe, are from rougher runs with fewer k-points, on the structure relaxed from parallel spins. With the full k-points, and relaxed only where that promised a gain, this state lies 2.7 meV per Fe below parallel spins. Relaxing this order promised next to no gain, so its structure is the one to which the parallel start relaxed. The list leaves out further states, from +114 up.", "The ground state's bands, in r²SCAN+rVV10, touch or overlap only slightly, and that functional can close a real gap."]}}